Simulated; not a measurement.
{"formula": "YTiO3", "space_group": "Pnma", "property": "the optical frequencies, with the atoms that move in each", "method": {"name": "lattice dynamics at Γ, starting from the crystal as relaxed in revPBE", "program": "our DFT code", "run_in": "revPBE", "as_run": ["Our DFT code calculated the vibrations at Γ by perturbation theory in revPBE, for the relaxed crystal, in its magnetic order."], "in_general": "The harmonic frequencies at the zone centre of the primitive cell are calculated in the ground state's own method and magnetic order, for a metal or an insulator. They leave out the longitudinal shift, anharmonicity and the rest of the zone, so they can't show that a crystal is stable. Against 15 or more crystals' measurements, r²SCAN's and HSE06's highest frequency was typically 2 or 3% off, more if soft. Our DFT code gives the force constants, or VASP the forces on displaced atoms, from which our own scripts take them. The scripts impose the crystal's symmetry and the acoustic sum rule, and find the modes.", "caveats": ["The ground state's runs didn't search the filling of the open d or f shell, so a state of lower energy, perhaps with a gap, may have been missed."]}, "notes": ["Our DFT code calculated the vibrations at Γ by perturbation theory in revPBE, for the relaxed crystal, in its magnetic order."], "values": {"lowest_optical_vibration_at_Γ_in_cm⁻¹": 87, "highest_vibration_at_Γ_without_the_longitudinal_shift_in_cm⁻¹": 492}, "structure": {"cell": {"a": 5.731, "b": 7.739, "c": 5.364}, "sites": [["Y", "4c", 0.071, 0.25, 0.4776], ["Ti", "4a", 0, 0, 0], ["O", "4c", 0.4532, 0.25, 0.6225], ["O", "8d", 0.1973, 0.5587, 0.691]], "relaxed_in": "revPBE", "starting_structure": "a measured one from the Crystallography Open Database"}, "notes_on_the_results": {"notes": ["Optical vibrations at Γ in cm⁻¹, each with the element that has the largest share of its kinetic energy: 87 (67% Y), 123 (75% Y), 124 (93% Y), 131 (94% Y), 133 (67% Y), 134 (74% Y), 138 (91% Y), 147 (52% O), 151 (79% Y), 156 (39% Ti), 178 (45% Y), 182 (74% Ti), 192 (97% Y), 204 (38% Y), 217 (89% Ti), 231 (75% Ti), 239 (75% O), 250 (78% O), 258 (55% O), 268 (94% O), 274 (66% Ti), 276 (66% Ti), 293 (48% Ti), 295 (97% O), 296 (92% O), 298 (98% O), 305 (94% O), 306 (77% Ti), 316 (72% O), 317 (94% O), 319 (67% O), 327 (64% Ti), 333 (73% Ti), 335 (46% Ti), 337 (63% O), 365 (83% O), 368 (99% O), 374 (70% Ti), 387 (97% O), 391 (100% O), 397 (88% O), 404 (100% O), 419 (92% O), 422 (100% O), 443 (100% O), 444 (93% O), 448 (99% O), 449 (100% O), 463 (91% O), 466 (98% O), 470 (97% O), 470 (94% O), 473 (100% O), 487 (98% O), 489 (81% O), 492 (100% O), 492 (91% O).", "Each element's frequency in cm⁻¹, if one of its atoms moved in every primitive cell, all in step, with the other atoms held, as a root mean square over sites and directions: Y 171, Ti 280 and O 375. The root mean square of all the frequencies at Γ, with the three acoustic ones as zero, is 325 cm⁻¹."]}, "run_times": {"this_calculation": ["Our DFT code, revPBE DFPT Γ-point phonons with their ground state (20 atoms, 392 k-points, spin-polarised): 55 min on 16 vCPUs (AMD EPYC)."]}}